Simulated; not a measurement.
{"title": "Bi in place of Ge, by its depth in H-covered Ge(001)-2×1", "sort": "surface segregation", "process": "epitaxy on Ge from the vapour, or its doping, pretreatment or contamination", "equation": "Bi (deep) + Ge (shallow) → Bi (shallow) + Ge (deep)", "surface": "H-covered Ge(001)-2×1: rows of dimers, four to a cell. Each dangling bond bears H.", "series": [{"series": "surface segregation, as the dopant changes (crystal: Ge; face: (001)-2×1; cover: H; in a cell of four dimers)", "what_changes": "the dopant", "here": "Bi"}, {"series": "surface segregation, as the crystal changes (dopant: Bi; face: (001)-2×1; cover: H)", "what_changes": "the crystal", "here": "Ge, in a cell of four dimers"}, {"series": "surface segregation, as the cover changes (dopant: Bi; crystal: Ge; face: (001)-2×1; in a cell of four dimers)", "what_changes": "the cover", "here": "H"}, {"series": "surface segregation, as the face changes (dopant: Bi; crystal: Ge; cover: H)", "what_changes": "the face", "here": "(001)-2×1, in a cell of four dimers"}], "method": {"slab": "The slab has 14 atomic layers, and was built at the bulk's r²SCAN+rVV10 lattice constants. Its lowest two layers are held, as is the underside's ending of H. The top's reconstruction and cover were chosen, and weren't tested against others. The dopant was relaxed from the lattice's sites. No other form, such as an interstitial, was searched for. For this record DFT relaxed all but the 32 held atoms of the slab's 136 (BiGe₁₁₁H₂₄), in a periodic cell of 11.31 by 11.31 Å at 90° (1.28 nm²) that is 32.5 Å high.", "dft": "Plane-wave PAW DFT in our DFT code, with a cutoff of 510 eV (around which the plane waves fade out), a 2×2 mesh of k-points shifted from Γ by 0.5 and 0.5 of a step, Gaussian smearing of 0.02 eV and a dipole correction. Each gas is one molecule in a box, at the same cutoff. Structures were converged on r²SCAN+rVV10's own forces, to 0.03 eV/Å unless a doubt says otherwise, by our optimiser, in which a learned potential only chooses the next point. Each energy is then a single point with a search for lower electronic states, magnetic ones included. The values in HSE06-D3(BJ), rev-vdW-DF2 and RPBE are such single points on r²SCAN+rVV10's structures, and not those methods' own minima or saddles. RPBE has no dispersion term, so can put a state that dispersion binds, as it does a large adsorbed molecule, far too high. The values on a finer k-mesh are single points on the same structures.", "search": "Each slab was relaxed by DFT from the built lattice, with no search for rebuilt forms, so a lower form may exist.", "warnings": "The optimiser's points go through the program's interface for dynamics, which can warn of a trajectory's energy whenever the search jumps to an unrelated structure. A real change of electronic state at a given structure shows against its single point, and is then listed as a doubt."}, "known_errors": ["This sort of step missed our check against measurements. Against 6 measured segregation enthalpies on Si(001) and Ge(001), r²SCAN+rVV10 was off by 0.29 eV on average (53% of their mean size), and too low in 4. On the same structures the error was 0.30 eV (53%) in HSE06-D3(BJ), 0.26 eV (47%) in rev-vdW-DF2, 0.28 eV (51%) in RPBE. Of 9 differences over 0.3 eV between those cases, r²SCAN+rVV10 had the right sign in 8, and was off by 0.39 eV (72%) on average. The references are all one laboratory's, from growth that may not have reached equilibrium, and no compound was checked.", "On our structures, mostly of non-metals, VASP's single points repeated 133 of r²SCAN+rVV10's barriers to 0.008 eV on average (1% of their mean size), and 159 reaction energies to 0.012 eV (1%). A finer k-mesh moved such values by under 0.01 eV on average (under 1%), and by 0.17 eV at most.", "Segregation energies can depend more on the k-mesh than that average, where the dopant gives a carrier. A dopant can also give its carrier to the surface's own states, and its energy then needn't have levelled off by the deep reference's layer.", "Energies are electronic ones, extrapolated to no smearing, with no zero-point, thermal or entropy terms and no spin–orbit coupling. They hold for this slab and coverage, and the slab's size wasn't varied for this case."], "doubts": ["Some of these results are doubtful; see the notes after them."], "values": [{"quantity": "segregation energy to the top atomic layer", "definition": "The neutral slab's energy with the Bi atom there, less that with it in the ninth atomic layer, so it's negative where the shallower site is favoured. There is one Bi atom to 128 Å² of the face, so neither state is the dilute bulk's. In a covered site the Bi atom starts bonded to that site's H.", "eV": {"r²SCAN+rVV10": -0.33, "HSE06-D3(BJ)": -0.36, "rev-vdW-DF2": -0.16, "RPBE": -0.19, "r²SCAN+rVV10 on a finer k-mesh": -0.35}, "agreement": "The slab's 3 methods with dispersion agree on the sign, and span 0.20 eV, or 61% of r²SCAN+rVV10's value. RPBE, without dispersion, has the same sign as r²SCAN+rVV10."}, {"quantity": "segregation energy to the second atomic layer", "definition": "As for the value before, at this site.", "eV": {"r²SCAN+rVV10": -0.28, "HSE06-D3(BJ)": -0.26, "rev-vdW-DF2": -0.22, "RPBE": -0.21, "r²SCAN+rVV10 on a finer k-mesh": -0.29}, "agreement": "The slab's 3 methods with dispersion agree on the sign, and span 0.06 eV, or 21% of r²SCAN+rVV10's value. RPBE, without dispersion, has the same sign as r²SCAN+rVV10."}, {"quantity": "segregation energy to the third atomic layer (between the dimer rows)", "definition": "As for the value before, at this site.", "eV": {"r²SCAN+rVV10": -0.31, "HSE06-D3(BJ)": -0.29, "rev-vdW-DF2": -0.23, "RPBE": -0.24, "r²SCAN+rVV10 on a finer k-mesh": -0.28}, "agreement": "The slab's 3 methods with dispersion agree on the sign, and span 0.08 eV, or 26% of r²SCAN+rVV10's value. RPBE, without dispersion, has the same sign as r²SCAN+rVV10."}, {"quantity": "segregation energy to the third atomic layer (under a dimer row)", "definition": "As for the value before, at this site.", "eV": {"r²SCAN+rVV10": 0.0, "HSE06-D3(BJ)": 0.03, "rev-vdW-DF2": -0.05, "RPBE": -0.04, "r²SCAN+rVV10 on a finer k-mesh": 0.03}, "agreement": "The slab's 3 methods with dispersion lie on both sides of zero, and span 0.08 eV."}, {"quantity": "segregation energy to the fourth atomic layer (between the dimer rows)", "definition": "As for the value before, at this site.", "eV": {"r²SCAN+rVV10": -0.22, "HSE06-D3(BJ)": -0.2, "rev-vdW-DF2": -0.18, "RPBE": -0.19, "r²SCAN+rVV10 on a finer k-mesh": -0.17}, "agreement": "The slab's 3 methods with dispersion agree on the sign, and span 0.04 eV, or 18% of r²SCAN+rVV10's value. RPBE, without dispersion, has the same sign as r²SCAN+rVV10."}, {"quantity": "segregation energy to the fourth atomic layer (under a dimer row)", "definition": "As for the value before, at this site.", "eV": {"r²SCAN+rVV10": 0.09, "HSE06-D3(BJ)": 0.1, "rev-vdW-DF2": 0.06, "RPBE": 0.06, "r²SCAN+rVV10 on a finer k-mesh": 0.11}, "agreement": "The slab's 3 methods with dispersion agree on the sign, and span 0.04 eV. RPBE, without dispersion, has the same sign as r²SCAN+rVV10."}, {"quantity": "segregation energy to the sixth atomic layer", "definition": "As for the value before, at this site.", "eV": {"r²SCAN+rVV10": -0.02, "HSE06-D3(BJ)": -0.02, "rev-vdW-DF2": -0.03, "RPBE": -0.03, "r²SCAN+rVV10 on a finer k-mesh": -0.03}, "agreement": "The slab's 3 methods with dispersion agree on the sign, and span 0.01 eV."}, {"quantity": "segregation energy to the top atomic layer, with that site's H gone to the gas as ½ H₂", "definition": "The energy of the slab with a bare Bi atom in its top layer and of half a H₂ molecule, less that of the wholly covered slab with the Bi atom in the ninth atomic layer.", "eV": {"r²SCAN+rVV10": -1.69, "HSE06-D3(BJ)": -1.71, "rev-vdW-DF2": -1.5, "RPBE": -1.64, "r²SCAN+rVV10 on a finer k-mesh": -1.71}, "agreement": "The slab's 3 methods with dispersion agree on the sign, and span 0.21 eV, or 12% of r²SCAN+rVV10's value. RPBE, without dispersion, has the same sign as r²SCAN+rVV10."}], "notes": ["In HSE06-D3(BJ) the total moment of 6 of the states doesn't fit the number of electrons, since levels are partly filled over the k-points. A state with a gap may lie lower in that method."], "states": {"about": "All of these are r²SCAN+rVV10's, unless a key names another method. An atom's number is its place in the cell, and a bonded neighbour is any atom within about 1.3 times the sum of the covalent radii, which at a saddle can be a mere contact. Bader's charges are left out where their basins were doubtful, and on a slab with covalent bonds between like atoms, where their signs can mislead. Löwdin's are on another scale, and are too positive by the electrons that their orbitals miss, as their mean shows. Atoms' moments are Hirshfeld's. A slab's gap and edges are those of the whole thin slab at its k-points, surface states and underside included, so they aren't the material's own. Those points omit Γ, so they can overstate even the slab's gap, and serve only to compare states. Where a molecule has no bound empty level, its LUMO is a state of its box. The dipole is the whole cell's, and is positive where its positive end is on top.", "each": [{"state": "Bi in the top atomic layer", "formula": "BiGe₁₁₁H₂₄", "forms_relaxed_by_dft": 1, "bonded_neighbours_Å": {"Bi6": "H135 1.83, Ge12 2.73, Ge13 2.73"}, "loewdin_charges_e": {"Bi6": 0.26, "mean of all atoms": 0.03}, "moments_muB": {"cell": 1.0, "Ge8": 0.53}, "gap_eV": {"r²SCAN+rVV10": 0.54, "HSE06-D3(BJ)": 0.84}, "band_edges_from_the_vacuum_eV": {"r²SCAN+rVV10": {"highest_filled": -4.56, "lowest_empty": -4.02}, "HSE06-D3(BJ)": {"highest_filled": -4.7, "lowest_empty": -3.85}}, "dipole_e_Å": 0.12, "positions_Å": "Bi6 5.76 5.76 25.80; Ge12 7.14 4.29 23.96; Ge13 4.29 7.14 23.96; H135 4.47 4.47 25.79"}, {"state": "Bi in the second atomic layer", "formula": "BiGe₁₁₁H₂₄", "forms_relaxed_by_dft": 1, "bonded_neighbours_Å": {"Bi12": "Ge22 2.72, Ge4 2.73, Ge6 2.73, Ge20 2.79"}, "loewdin_charges_e": {"Bi12": 0.29, "mean of all atoms": 0.03}, "moments_muB": {"cell": 1.0, "Ge20": 0.15, "Ge4": 0.11, "Ge6": 0.11}, "gap_eV": {"r²SCAN+rVV10": 0.09, "HSE06-D3(BJ)": 0.24}, "band_edges_from_the_vacuum_eV": {"HSE06-D3(BJ)": {"highest_filled": -3.73, "lowest_empty": -3.49}}, "dipole_e_Å": 0.17, "positions_Å": "Ge4 9.35 3.34 25.47; Ge6 6.16 6.52 25.47; Bi12 7.08 4.25 24.26; Ge20 5.52 2.69 22.55; Ge22 8.52 5.70 22.46"}, {"state": "Bi in the third atomic layer (between the dimer rows)", "formula": "BiGe₁₁₁H₂₄", "forms_relaxed_by_dft": 1, "bonded_neighbours_Å": {"Bi20": "Ge9 2.73, Ge12 2.73, Ge26 2.73, Ge27 2.73"}, "loewdin_charges_e": {"Bi20": 0.34, "mean of all atoms": 0.03}, "gap_eV": {"r²SCAN+rVV10": 0.0, "HSE06-D3(BJ)": 0.0}, "dipole_e_Å": 0.18, "positions_Å": "Ge9 4.00 1.17 24.18; Ge12 7.31 4.49 24.19; Bi20 5.66 2.83 22.79; Ge26 7.18 1.31 21.10; Ge27 4.14 4.35 21.10"}, {"state": "Bi in the third atomic layer (under a dimer row)", "formula": "BiGe₁₁₁H₂₄", "forms_relaxed_by_dft": 1, "bonded_neighbours_Å": {"Bi22": "Ge30 2.67, Ge28 2.67, Ge12 2.70, Ge14 2.70"}, "loewdin_charges_e": {"Bi22": 0.34, "mean of all atoms": 0.03}, "gap_eV": {"r²SCAN+rVV10": 0.0, "HSE06-D3(BJ)": 0.0}, "dipole_e_Å": 0.22, "positions_Å": "Ge12 7.05 4.22 24.23; Ge14 9.92 7.10 24.23; Bi22 8.49 5.66 22.45; Ge28 10.03 4.11 20.92; Ge30 6.94 7.21 20.92"}, {"state": "Bi in the fourth atomic layer (between the dimer rows)", "formula": "BiGe₁₁₁H₂₄", "forms_relaxed_by_dft": 1, "bonded_neighbours_Å": {"Bi27": "Ge38 2.72, Ge35 2.72, Ge21 2.72, Ge20 2.72"}, "loewdin_charges_e": {"Bi27": 0.33, "mean of all atoms": 0.03}, "gap_eV": {"r²SCAN+rVV10": 0.0, "HSE06-D3(BJ)": 0.0}, "dipole_e_Å": 0.16, "positions_Å": "Ge20 5.78 2.70 22.90; Ge21 2.70 5.78 22.90; Bi27 4.24 4.24 21.27; Ge35 2.73 2.73 19.60; Ge38 5.76 5.76 19.60"}, {"state": "Bi in the fourth atomic layer (under a dimer row)", "formula": "BiGe₁₁₁H₂₄", "forms_relaxed_by_dft": 1, "bonded_neighbours_Å": {"Bi30": "Ge22 2.66, Ge24 2.66, Ge40 2.67, Ge38 2.67"}, "loewdin_charges_e": {"Bi30": 0.36, "mean of all atoms": 0.03}, "gap_eV": {"r²SCAN+rVV10": 0.0, "HSE06-D3(BJ)": 0.0}, "dipole_e_Å": 0.16, "positions_Å": "Ge22 8.61 5.53 22.58; Ge24 5.53 8.62 22.58; Bi30 7.07 7.07 21.05; Ge38 5.47 5.47 19.63; Ge40 8.67 8.67 19.63"}, {"state": "Bi in the sixth atomic layer", "formula": "BiGe₁₁₁H₂₄", "forms_relaxed_by_dft": 1, "bonded_neighbours_Å": {"Bi44": "Ge52 2.68, Ge36 2.70, Ge38 2.70, Ge54 2.70"}, "loewdin_charges_e": {"Bi44": 0.34, "mean of all atoms": 0.03}, "gap_eV": {"r²SCAN+rVV10": 0.0, "HSE06-D3(BJ)": 0.0}, "dipole_e_Å": 0.06, "positions_Å": "Ge36 8.58 2.65 19.92; Ge38 5.48 5.76 19.92; Bi44 7.04 4.22 18.36; Ge52 5.52 2.70 16.75; Ge54 8.62 5.79 16.83"}, {"state": "Bi in the ninth atomic layer", "formula": "BiGe₁₁₁H₂₄", "forms_relaxed_by_dft": 1, "bonded_neighbours_Å": {"Bi70": "Ge59 2.69, Ge77 2.69, Ge76 2.69, Ge62 2.70"}, "loewdin_charges_e": {"Bi70": 0.33, "mean of all atoms": 0.03}, "gap_eV": {"r²SCAN+rVV10": 0.0, "HSE06-D3(BJ)": 0.0}, "dipole_e_Å": -0.07, "positions_Å": "Ge59 4.10 4.10 15.63; Ge62 7.22 7.22 15.70; Bi70 5.67 5.67 14.12; Ge76 7.20 4.12 12.54; Ge77 4.12 7.20 12.54"}, {"state": "Bi in the top atomic layer, without that site's H", "formula": "BiGe₁₁₁H₂₃", "forms_relaxed_by_dft": 1, "bonded_neighbours_Å": {"Bi6": "Ge12 2.74, Ge13 2.74, Ge8 2.79"}, "loewdin_charges_e": {"Bi6": 0.19, "mean of all atoms": 0.03}, "gap_eV": {"r²SCAN+rVV10": 0.95, "HSE06-D3(BJ)": 1.31}, "band_edges_from_the_vacuum_eV": {"r²SCAN+rVV10": {"highest_filled": -4.55, "lowest_empty": -3.6}, "HSE06-D3(BJ)": {"highest_filled": -4.7, "lowest_empty": -3.38}}, "dipole_e_Å": 0.12, "positions_Å": "Bi6 6.07 6.07 25.75; Ge8 8.01 8.01 25.25; Ge12 7.16 4.32 23.95; Ge13 4.32 7.16 23.95"}, {"state": "H₂ in the gas", "formula": "H₂", "bonded_neighbours_Å": {"H1": "H2 0.74"}, "loewdin_charges_e": {"H1": 0.04, "mean of all atoms": 0.04}, "homo_lumo_gap_eV": {"r²SCAN+rVV10": 10.91, "HSE06-D3(BJ)": 11.48}}]}, "notes_on_the_results": {"doubts": ["As DFT relaxed the state “Bi in the top atomic layer”, Bi6–Ge8 parted.", "The slab is bonded otherwise in the state “Bi in the top atomic layer” than in “Bi in the ninth atomic layer” (Bi6–Ge8 parted), so the energy between them includes that rebuilding.", "The single point of the state “Bi in the second atomic layer” has a force of 0.23 eV/Å, where the run that made its structure had 0.01."]}, "run_times": ["r²SCAN+rVV10 relaxation in our DFT code, with the learned potential PET-MAD choosing the steps, 8 runs (136 atoms): 365 to 3,380 s each on 32 vCPUs (AMD EPYC, Intel Xeon).", "r²SCAN+rVV10 single point in our DFT code, with a search for lower electronic states, 8 runs (136 atoms): 256 to 675 s each on 32 vCPUs (AMD EPYC, Intel Xeon).", "r²SCAN+rVV10 relaxation in our DFT code, with the learned potential PET-MAD choosing the steps (135 atoms): 195 s on 16 vCPUs (AMD EPYC).", "r²SCAN+rVV10 single point in our DFT code, with a search for lower electronic states (135 atoms): 491 s on 16 vCPUs (AMD EPYC).", "r²SCAN+rVV10 relaxation of a molecule in our DFT code, with the learned potential PET-MAD choosing the steps (2 atoms): 15 s on 8 vCPUs (AMD EPYC).", "r²SCAN+rVV10 single point of a molecule in our DFT code, with a search for lower electronic states, 2 runs (2 atoms): 18 to 20 s each on 8 vCPUs (AMD EPYC).", "rev-vdW-DF2 single point in our DFT code, with a search for lower electronic states, 8 runs (136 atoms): 127 to 363 s each on 32 vCPUs (AMD EPYC).", "RPBE single point in our DFT code, with a search for lower electronic states, 8 runs (136 atoms): 144 to 298 s each on 32 vCPUs (AMD EPYC, Intel Xeon).", "HSE06-D3(BJ) single point in our DFT code, with a search for lower electronic states, 8 runs (136 atoms): 646 to 1,677 s each on 60 vCPUs (AMD EPYC, Intel Xeon).", "r²SCAN+rVV10 single point in our DFT code, with a search for lower electronic states, 9 runs (135 to 136 atoms): 493 to 1,534 s each on 60 vCPUs (AMD EPYC).", "rev-vdW-DF2 single point in our DFT code, with a search for lower electronic states (135 atoms): 441 s on 16 vCPUs (Intel Xeon 6975P-C).", "RPBE single point in our DFT code, with a search for lower electronic states (135 atoms): 258 s on 16 vCPUs (AMD EPYC).", "HSE06-D3(BJ) single point in our DFT code, with a search for lower electronic states (135 atoms): 835 s on 32 vCPUs (AMD EPYC).", "rev-vdW-DF2 single point of a molecule in our DFT code, with a search for lower electronic states (2 atoms): 9 s on 8 vCPUs (AMD EPYC).", "RPBE single point of a molecule in our DFT code, with a search for lower electronic states (2 atoms): 6 s on 8 vCPUs (AMD EPYC).", "HSE06-D3(BJ) single point of a molecule in our DFT code, with a search for lower electronic states (2 atoms): 9 s on 8 vCPUs (AMD EPYC).", "ωB97M-V single point of a molecule in our DFT code, with a search for lower electronic states (2 atoms): 22 s on 8 vCPUs (AMD EPYC)."]}